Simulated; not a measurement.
{"formula": "La2Pt3ZnGa4", "space_group": "P-4m2", "property": "Bader charges", "method": {"name": "r²SCAN, with Bader's analysis of the density", "program": "our DFT code", "known_error": "In our tests on over 100 crystals, our DFT code's and VASP's mean charges of an element differed by 0.01 e in the median, and by about 0.3 e at most, in perchlorates, where our DFT code's match a calculation with all the electrons."}, "notes": ["Sites are numbered by element in the order of the structure's list, and are given only where an element's atoms differ by 0.05 e or more.", "A Bader charge is not an oxidation state: in a salt it's usually smaller, and in an alloy it also counts how the atoms share the space.", "Our own script averages the atoms' charges, and gives any maximum of the density on a bond between two like atoms of a non-metal or metalloid to those atoms.", "Electrons between the atoms, as in an electride, count as an atom's unless the density has a maximum there.", "The values leave out spin–orbit coupling."], "structure": {"cell": {"a": 4.332, "c": 10.443}, "sites": [["La", "2g", 0, 0.5, 0.2528], ["Pt", "1a", 0, 0, 0], ["Pt", "2g", 0, 0.5, 0.6289], ["Zn", "1b", 0.5, 0.5, 0], ["Ga", "1c", 0.5, 0.5, 0.5], ["Ga", "1d", 0, 0, 0.5], ["Ga", "2g", 0, 0.5, 0.8684]], "relaxed_in": "r²SCAN", "starting_structure": "a calculated one from the Alexandria database"}, "values": {"mean_charges_e": {"La": 1.64, "Pt": -1.44, "Zn": -0.03, "Ga": 0.27}, "charges_of_unlike_sites_e": {"Pt1": -1.27, "Pt2": -1.53, "Ga1": 0.44, "Ga2": 0.42, "Ga3": 0.11}, "mean_basin_volumes_Å3": {"La": 21.5, "Pt": 25.3, "Zn": 16.2, "Ga": 15.2}}, "ground_state": {"method": "r²SCAN", "program": "our DFT code", "energy_above_hull_meV_per_atom": 16, "magnetic_order": "none"}, "run_times": {"this_property": ["Our DFT code, r²SCAN single point with Bader charges (10 atoms, 432 k-points): 44 s on 4 vCPUs (AMD EPYC)."]}}